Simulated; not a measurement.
{"formula": "Ca2La4Ti5O18", "space_group": "R-3m", "property": "refractive index and optical absorption", "method": {"name": "r²SCAN by independent particles, moved to HSE06's gap, without excitons, local fields, phonons or spin–orbit coupling", "program": "dft", "known_error": "In our tests on 54 crystals with direct gaps over 1.2 eV, it missed the refractive index measured below the gap by 3% on average, while Abbe numbers were about a quarter too high, and absorption near the edge was often only half the measured."}, "notes": ["r²SCAN misplaces the f levels of La, so the transitions from or to them are unreliable.", "The onsets share the error of HSE06's gap. In our tests on 25 oxides of early transition metals to which it gave 2 to 4 eV, HSE06 missed the measured gap, mostly an edge of absorption, by 0.4 eV on average, and was usually too wide.", "The remaining notes are on the crystal's structure and ground state.", "The gap in r²SCAN is typically 20 to 30% too narrow, by our tests."], "structure": {"cell": {"a": 5.491, "c": 39.697}, "sites": [["Ca", "6c", 0, 0, 0.3635], ["La", "6c", 0, 0, 0.0872], ["La", "6c", 0, 0, 0.1881], ["Ti", "3a", 0, 0, 0], ["Ti", "6c", 0, 0, 0.2775], ["Ti", "6c", 0, 0, 0.4498], ["O", "18h", 0.1606, 0.8394, 0.1379], ["O", "18h", 0.1665, 0.8335, 0.4169], ["O", "18h", 0.1656, 0.8344, 0.9718]], "relaxed_in": "r²SCAN", "starting_structure": "a calculated one from the Materials Project"}, "values": {"refractive_index_at_long_wavelengths": 2.26, "electronic_permittivity": 5.09, "refractive_index_at_589_nm": 2.33, "refractive_index_at_589_nm_by_polarisation": {"across c": 2.34, "along c": 2.3}, "birefringence_at_long_wavelengths": 0.041, "birefringence_at_589_nm": 0.045, "abbe_number": 24, "onset_of_direct_absorption_at_1_per_μm_eV": 4.1, "onset_above_band_gap_eV": 0.22, "onset_of_direct_absorption_at_10_per_μm_eV": 4.52, "direct_absorption_at_589_nm_per_μm": 0, "efficiency_of_an_ideal_solar_cell_0.5_μm_thick_by_direct_absorption_percent": 0.0}, "ground_state": {"method": "r²SCAN", "program": "dft", "energy_above_hull_meV_per_atom": 54, "magnetic_order": "none"}, "notes_on_the_results": {"notes": ["Every transition is moved up by 1.08 eV, which makes the least direct gap 3.87 eV, as in HSE06. That is also its band gap.", "The transition across r²SCAN's least direct gap, at Γ, is forbidden or nearly so: its Kane energy 2|p|²/m is under 0.01 eV. The first transition at that point whose mean Kane energy is 1 eV or more lies 0.23 eV higher.", "The polarisations' onsets lie close together: their spread, from where one reaches 1 per μm to where all do, is 0.01 eV.", "Up to 11 eV, the mean ε₂, smoothed by 0.1 eV, has peaks of 8.1 at 6.0 eV and 6.5 at 8.9 eV."]}, "run_times": {"this_property": ["HSE06 single point with band energies (29 atoms, 49 k-points, bands at 4 k-points): 60 s on 16 vCPUs (AMD EPYC).", "r²SCAN single point with independent-particle optics (29 atoms, 50 k-points, 278 bands, k·p interpolation between the k-points): 2.8 min on 4 vCPUs (AMD EPYC).", "r²SCAN single point with independent-particle optics (29 atoms, 50 k-points, 1 k-point for the optics, 127 empty bands): 33 s on 4 vCPUs (AMD EPYC).", "Together these used 30 vCPU-minutes."]}}